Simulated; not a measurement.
{"formula": "Lu2O2(O2)", "space_group": "C2/m", "property": "Seebeck coefficient against doping and temperature", "of": {"carriers": "electrons"}, "method": {"name": "Boltzmann equation at a constant relaxation time, on HSE06's bands with spin–orbit coupling", "program": "The DFT code and BoltzTraP2 26.3.1", "known_error": "In our only tests with gaps over 1 eV in r²SCAN, on three oxides and TiCoSb, whose gaps reach 2.2 eV, it fell short of all 14 measured coefficients, typically by a third. Our tests had bands that were fitted to HSE06's levels at fewer k-points."}, "notes": ["Each mass is that of one parabolic band with as many electrons and the same conductivity or Seebeck coefficient.", "The values without an axis are for grains of all orientations side by side. In so low a symmetry the axes are the conductivity's principal ones, which are found anew at each doping and temperature.", "While one sign of carrier conducts, the coefficient depends on how the relaxation time changes with energy, and not on its length. The second set of values has scattering in proportion to the density of states, which in doped crystals missed measurements by more, nearly always falling short, and sometimes had the wrong sign.", "Doping only moves the Fermi level in the static crystal's bands, which is crude at 10²¹ per cm³. Phonon drag and polarons are left out, and whether the crystal can be so doped or so heated isn't calculated.", "The remaining notes are on the crystal's structure and ground state.", "The gap in r²SCAN is typically 20 to 30% too narrow, by our tests."], "caution": "Some of these results are doubtful; see the notes after them.", "structure": {"cell": {"a": 6.762, "b": 3.577, "c": 6.035, "beta": 95.77}, "sites": [["Lu", "4i", 0.1795, 0, 0.2278], ["O", "4i", 0.1454, 0, 0.8535], ["O", "4i", 0.4042, 0, 0.5478]], "relaxed_in": "r²SCAN", "starting_structure": "a calculated one from the Alexandria database"}, "values": {"net_doping_per_cm3": [1e+18, 1e+19, 1e+20, 1e+21], "seebeck_coefficient_microvolt_per_K": {"300 K": [-718, -521, -327, -149], "600 K": [-797, -598, -400, -205], "900 K": [-831, -633, -434, -236]}, "seebeck_coefficient_with_scattering_by_density_of_states_microvolt_per_K": {"300 K": [-611, -414, -228, -116], "600 K": [-756, -558, -363, -188], "900 K": [-808, -609, -412, -220]}, "seebeck_coefficient_by_axis_microvolt_per_K": {"best conducting": {"300 K": [-716, -518, -324, -147], "600 K": [-794, -596, -398, -203], "900 K": [-828, -630, -431, -233]}, "second": {"300 K": [-709, -511, -318, -147], "600 K": [-798, -599, -402, -208], "900 K": [-836, -638, -439, -242]}, "third": {"300 K": [-755, -557, -360, -162], "600 K": [-804, -606, -407, -206], "900 K": [-833, -634, -436, -237]}}, "conductivity_over_relaxation_time_1e18_per_ohm_m_s": {"300 K": [0.018, 0.18, 1.7, 15], "600 K": [0.014, 0.14, 1.4, 14], "900 K": [0.013, 0.13, 1.3, 13]}, "conductivity_over_relaxation_time_by_axis_1e18_per_ohm_m_s": {"best conducting": {"300 K": [0.031, 0.31, 3.1, 26], "600 K": [0.025, 0.25, 2.5, 24], "900 K": [0.023, 0.23, 2.2, 22]}, "second": {"300 K": [0.015, 0.15, 1.5, 12], "600 K": [0.012, 0.12, 1.2, 12], "900 K": [0.011, 0.11, 1.1, 11]}, "third": {"300 K": [0.0059, 0.059, 0.59, 6.0], "600 K": [0.0057, 0.057, 0.56, 5.5], "900 K": [0.0052, 0.052, 0.52, 5.1]}}, "fermi_level_above_the_conduction_band_bottom_eV": {"300 K": [-0.14, -0.08, -0.02, 0.05], "600 K": [-0.35, -0.23, -0.11, 0.02], "900 K": [-0.58, -0.4, -0.22, -0.03]}, "conductivity_mass_in_electron_masses": {"300 K": [1.6, 1.6, 1.6, 1.9], "600 K": [2.0, 2.0, 2.0, 2.1], "900 K": [2.2, 2.2, 2.2, 2.2]}, "seebeck_mass_in_electron_masses": {"300 K": [5.7, 5.7, 5.8, 6.1], "600 K": [5.2, 5.2, 5.2, 5.0], "900 K": [4.6, 4.5, 4.5, 4.4]}, "highest_power_factor_over_relaxation_time_1e10_W_per_m_K2_s": {"300 K": 34, "600 K": 57, "900 K": 70}, "doping_at_that_power_factor_per_cm3": {"300 K": 9e+20, "600 K": 1e+21, "900 K": 1e+21}, "seebeck_coefficient_at_that_power_factor_microvolt_per_K": {"300 K": -160, "600 K": -205, "900 K": -236}, "gap_of_these_bands_eV": 5.87}, "ground_state": {"method": "r²SCAN", "program": "dft", "energy_above_hull_meV_per_atom": 25, "magnetic_order": "none"}, "notes_on_the_results": {"notes": ["HSE06's levels were calculated at every k-point. A rough fit to them, from r²SCAN's bands, served only to choose the first of those k-points.", "The bands have a gap of 5.87 eV, against a gap of 4.25 eV in r²SCAN with spin–orbit coupling.", "Within 0.3 eV of their bottom, the conduction bands have minima at a point near k = (0.2, 0, −0.27) (2 valleys) and at a point near k = (1, 0.2, 0) (2 valleys, 0.20 eV higher). Here k is in the reciprocal axes of the conventional cell. Valleys with a barrier of under 15 meV between them count as one. Where two bands cross, the interpolation can make the crossing look like a valley.", "The sums count the calculated bands' states within 1.2 eV of the band edges, with BoltzTraP2's limit on the Fermi function's argument (fd._FD_XMAX) set to 60. For the second set, our script finds the mean squared velocity at each energy in bins of 0.005 meV, on up to eight randomly shifted k-meshes.", "BoltzTraP2 interpolated the bands from 548 k-points that symmetry leaves distinct, and misses further points near the edges by about 1 meV. As a check, the sums were repeated with those further points in the interpolation, with other random shifts. That changes the given tables of Seebeck coefficients and conductivities by 1% or less, with a coefficient's size taken as at least 86 μV/K and at most 500.", "The highest power factor is sought among the dopings of 10¹⁷ to 10²¹ per cm³ that give the coefficient the carriers' own sign, and leave the Fermi level within 0.5 eV of the gap. At 600 and 900 K it is still rising at one of those limits."]}, "run_times": {"this_property": ["r²SCAN+SOC single point with band energies, 5 runs (6 atoms, 128 k-points): from 11 s (bands at 119 k-points) to 13 s (bands at 147 k-points) on 16 vCPUs (AMD EPYC), summing to 59 s.", "r²SCAN+SOC single point with band energies (6 atoms, 128 k-points, bands at 21 k-points): 15 s on 4 vCPUs (AMD EPYC).", "Gaussian-process model of a hybrid's correction to the bands, 4 runs: 1 to 4 s each on 4 vCPUs (Intel Xeon), summing to 11 s.", "HSE06+SOC single point with band energies, 3 runs (6 atoms, 64 k-points, light settings): from 26 s (bands at 20 k-points) to 31 s (bands at 28 k-points) on 16 vCPUs (AMD EPYC), summing to 84 s.", "HSE06+SOC single point with band energies, 4 runs (6 atoms, 64 k-points, light settings): from 36 s (bands at 5 k-points) to 3.3 min (bands at 202 k-points) on 16 vCPUs (Intel Xeon), summing to 9.4 min.", "BoltzTraP2, band interpolation and Boltzmann transport, 2 runs (6 atoms, 6 bands): 26 s (548 irreducible k-points) and 26 s (584 irreducible k-points) on 4 vCPUs (AMD EPYC).", "BoltzTraP2, band interpolation and search for valleys (6 atoms, 6 bands, 548 irreducible k-points): 10 s on 4 vCPUs (AMD EPYC).", "Together these used 3.2 vCPU-hours."]}}